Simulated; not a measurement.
{"material": "amorphous Al₈₉La₁₁ oxide", "nominal_atomic_percent": {"Al": 35.6, "La": 4.4, "O": 60.0}, "how_its_cells_were_made": "The learned potential PET-MAD-S 1.6 cooled 6 melts of about 100 atoms (starting temperature 3100 to 3500 K) at 69 to 77 K/ps, with its pressure corrected to DFT's, to 45% of their starting temperature, and then to 300 K in a few ps. VASP, in r²SCAN+rVV10 without spin, then relaxed each glass's atoms and volume at 0 K. Springs kept the hot anions from pairing. So fast a quench leaves more disorder than a real glass has, and the composition may really crystallise or unmix.", "cell": "Number 1 of 6. One cell's values scatter about the glass's.", "atoms_in_the_cell": {"Al": 36, "La": 4, "O": 60}, "structure": {"method": "A learned potential's quench, last relaxed in r²SCAN+rVV10 by our DFT code.", "cubic_cell_side_angstrom": 10.3, "positions_angstrom": {"Al": [[5.59, 0.79, 6.72], [0.44, 8.3, 4.54], [4.16, 7.24, 7.42], [6.81, 8.79, 0.51], [8.19, 10.1, 5.51], [2.99, 6.54, 5.05], [9.99, 7.49, 8.84], [2.94, 1.66, 7.79], [6.67, 3.45, 9.01], [0.84, 2.95, 6.52], [1.83, 9.0, 7.46], [10.0, 2.87, 1.54], [0.34, 0.16, 9.67], [4.78, 3.86, 1.43], [7.59, 4.0, 2.76], [9.03, 2.18, 8.72], [7.15, 7.12, 7.93], [1.53, 3.0, 9.6], [9.77, 0.98, 3.82], [5.35, 6.08, 10.29], [4.29, 7.13, 2.29], [8.27, 5.73, 0.26], [9.41, 9.02, 1.63], [9.14, 4.65, 7.74], [3.04, 10.3, 5.07], [2.55, 1.71, 2.49], [4.07, 4.55, 8.0], [0.46, 3.7, 4.17], [0.32, 6.32, 6.07], [7.53, 2.77, 5.65], [8.0, 1.06, 0.86], [7.94, 9.84, 8.53], [5.44, 8.29, 5.22], [1.81, 9.16, 2.21], [6.95, 7.85, 3.32], [7.86, 5.88, 5.27]], "La": [[4.14, 3.74, 4.74], [1.38, 5.81, 2.05], [4.14, 9.87, 10.04], [5.79, 0.78, 3.33]], "O": [[8.5, 9.68, 0.04], [9.47, 0.54, 8.23], [9.78, 9.8, 4.9], [5.8, 3.4, 2.84], [5.76, 4.18, 0.0], [7.81, 8.13, 1.87], [8.85, 0.25, 2.41], [7.71, 4.2, 4.62], [0.76, 8.88, 8.84], [8.37, 4.31, 9.36], [5.3, 7.76, 0.81], [2.57, 2.8, 6.47], [3.49, 2.73, 1.46], [7.23, 0.15, 6.95], [8.11, 1.4, 4.65], [1.35, 6.51, 4.52], [4.82, 10.06, 5.47], [4.55, 1.04, 8.08], [5.83, 7.64, 6.92], [0.27, 3.18, 8.21], [0.87, 3.88, 0.63], [7.08, 9.12, 4.6], [3.03, 3.43, 8.84], [9.69, 6.77, 0.13], [2.72, 7.72, 1.75], [9.79, 1.73, 0.09], [7.53, 5.44, 1.8], [8.55, 8.19, 8.03], [3.29, 8.48, 8.29], [0.71, 1.79, 2.64], [7.39, 1.83, 9.45], [6.99, 6.56, 9.61], [3.47, 5.56, 6.54], [4.23, 5.55, 1.31], [9.25, 6.92, 5.07], [6.33, 0.19, 1.19], [9.74, 4.19, 2.86], [2.08, 3.97, 3.66], [5.61, 3.82, 7.67], [0.65, 9.68, 0.94], [0.98, 8.0, 6.34], [6.52, 6.67, 4.52], [5.86, 2.16, 5.61], [3.43, 1.44, 4.05], [4.4, 6.1, 8.8], [3.03, 0.14, 1.78], [1.86, 1.21, 9.23], [2.3, 0.23, 6.69], [1.94, 9.38, 4.04], [8.34, 3.04, 7.19], [3.91, 6.02, 3.71], [7.82, 5.7, 7.03], [0.21, 2.17, 5.07], [3.7, 7.95, 5.73], [0.01, 6.03, 7.85], [5.2, 8.38, 3.3], [6.34, 9.19, 9.14], [0.2, 8.11, 2.75], [8.17, 2.62, 1.78], [0.19, 4.51, 5.85]]}}, "density": {"method": "The volume that VASP's r²SCAN+rVV10 gave after the learned potential's quench.", "known_error": "It was 4% from the measured density (root mean square) in 45 oxide glasses and dense films.", "g_per_cm3": 3.78}, "thermal_conductivity": {"method": "Calculated by the harmonic theory of Allen and Feldman, in r²SCAN+rVV10 without spin, by our plane-wave PAW DFT code. That relaxed the cell's atoms again at its volume, to 0.003 eV/Å, and found its force constants by perturbation theory, at 500 eV and Γ. They were interpolated to 4×4×4 wavevectors, with the long-ranged forces of the Born charges. A mode's diffusivity sums its couplings to the others by the heat flux, and we gave that sum's delta function a Gaussian's standard deviation of 1.5 meV, which is four spacings of the lower half of the modes. The modes have Bose–Einstein statistics, and the structure is frozen at every temperature. Anharmonicity, the long free paths of sound waves, any electrons' heat and a film's interfaces are left out.", "known_error": "It usually reads low, and it failed its check on films. For about 55 bulk oxide glasses at room temperature, it gave a median 0.8 of the measured value, and 0.65 to 1.1 for eight in ten. About a quarter of those were measured as diffusivities, which we multiplied by our own heat capacities. For 19 oxide and nitride films the median was 0.8 too, but that range was 0.5 to 1.6, and it predicted the changes between one laboratory's films no better than assuming none. In–Zn and In–Ga–Zn oxides read 0.45 to 0.75, and no oxide of Hf or Zr could be checked. Other temperatures are nearly unchecked, and the cold values can be much lower still, as Si₃N₄'s was at 100 K.", "at_300_k_w_per_m_k": 1.32, "along_x_y_and_z_at_300_k_w_per_m_k": [1.18, 1.38, 1.39], "by_temperature_w_per_m_k": {"100 K": 0.488, "150 K": 0.783, "200 K": 1.02, "250 K": 1.19, "300 K": 1.32, "400 K": 1.48, "500 K": 1.58, "600 K": 1.64}}, "dielectric_response": {"method": "Perturbation theory in r²SCAN+rVV10 by our DFT code, on a shifted 2×2×2 mesh, with the ions' part from the harmonic modes at Γ. One soft mode can dominate that part in a cell.", "known_error": "These weren't themselves checked against measurements. In 356 oxide cells both constants were a median 2% above those of a method in VASP, whose static constant erred by about 25% against measured oxides. That one was 1.6 to 1.8 times too high for five of nine films with much La or Zr, and only 0.4 to 0.6 of the four highest measured constants, those of Nb₂O₅, SrTa₂O₆, LaLuO₃ and a bismuth borate.", "electronic_dielectric_constant": 3.07, "static_dielectric_constant": 14.0, "mean_born_charges_e": {"Al": 2.79, "La": 4.0, "O": -1.94}}, "run_times": ["r²SCAN+rVV10 relaxation, perturbation theory with a field and Allen–Feldman sums in our DFT code (100 atoms): 383 s on 16 vCPUs (AMD EPYC)."]}